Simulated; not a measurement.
{"formula": "CrBr3", "space_group": "R-3", "property": "the optical frequencies, with the atoms that move in each", "method": {"name": "lattice dynamics at Γ, starting from the crystal as relaxed in revPBE+D3", "program": "our DFT code", "run_in": "revPBE+D3", "as_run": ["Our DFT code calculated the vibrations at Γ by perturbation theory in revPBE+D3, for the relaxed crystal, in its magnetic order."], "in_general": "The harmonic frequencies at the zone centre of the primitive cell are calculated in the ground state's own method and magnetic order, for a metal or an insulator. They leave out the longitudinal shift, anharmonicity and the rest of the zone, so they can't show that a crystal is stable. Against 15 or more crystals' measurements, r²SCAN's and HSE06's highest frequency was typically 2 or 3% off, more if soft. Our DFT code gives the force constants, or VASP the forces on displaced atoms, from which our own scripts take them. The scripts impose the crystal's symmetry and the acoustic sum rule, and find the modes.", "caveats": ["It is sometimes given in P3, a subgroup of this structure's R-3."]}, "notes": ["Our DFT code calculated the vibrations at Γ by perturbation theory in revPBE+D3, for the relaxed crystal, in its magnetic order."], "caution": "Some of these results are doubtful; see the notes after them.", "values": {"lowest_optical_vibration_at_Γ_in_cm⁻¹": 75, "highest_vibration_at_Γ_without_the_longitudinal_shift_in_cm⁻¹": 296}, "structure": {"cell": {"a": 6.269, "c": 17.881}, "sites": [["Cr", "6c", 0, 0, 0.1663], ["Br", "18f", -0.0139, 0.3205, 0.0865]], "relaxed_in": "revPBE+D3", "starting_structure": "a measured one from the Crystallography Open Database"}, "notes_on_the_results": {"notes": ["Optical vibrations at Γ in cm⁻¹, each with the element that has the largest share of its kinetic energy: 75 (×2, 100% Br), 90 (97% Br), 111 (99% Br), 115 (×2, 95% Br), 118 (76% Br), 140 (×2, 86% Br), 146 (×2, 98% Br), 156 (×2, 100% Br), 179 (100% Br), 182 (100% Br), 233 (74% Cr), 250 (×2, 77% Cr), 274 (×2, 83% Cr), 296 (79% Cr). In a polar crystal these are the transverse frequencies.", "Each element's frequency in cm⁻¹, if one of its atoms moved in every primitive cell, all in step, with the other atoms held, as a root mean square over sites and directions: Cr 239 and Br 138. The root mean square of all the frequencies at Γ, with the three acoustic ones as zero, is 169 cm⁻¹."], "on_the_method": {"caveats": ["D3's coefficients change steeply with this crystal's size, which may have given it a false cell, energy, modulus or magnetic order."]}}, "run_times": {"this_calculation": ["Our DFT code, revPBE+D3 DFPT Γ-point phonons with their ground state (8 atoms, 98 k-points, spin-polarised): 40 s on 16 vCPUs (AMD EPYC)."]}}